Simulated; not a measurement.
{"formula": "ScCu9Sn2", "space_group": "R-3m", "property": "orbital make-up of the electronic states", "method": {"name": "r²SCAN, with Löwdin's projections of the states", "program": "our DFT code", "known_error": "In our tests on 61 crystals, our DFT code and VASP agreed within 0.05 eV on a centre and 1 point on a share nine times in ten, but another choice of orbitals often changes a share by 10 to 60% of itself, and typically moves a centre by 0.1 eV, or by 0.3 for an early metal's d and 0.7 for a metal's p."}, "notes": ["Our DFT code projects the states on free atoms' orbitals, made orthogonal by Löwdin's method, and our own script averages over energy, so counts and shares are approximate.", "A shell's centre is the mean energy of the middle 80% of its filled states, over all its element's atoms, and its marks are the means around their 10% and 90% points. Its count includes its share of the bonds, so a formally empty shell has one too.", "Energies are from the Fermi level, and states are counted down to −12 eV, or −17 for Sc 3d, Sn 5s and Sn 5p. A shell may have gaps between its marks, so its centre is a mean and needn't be a level. Weight in a distant band can pull a mark far out, and the centre too.", "Densities of states are of both spins, and are converged to about 5%, except beside narrow peaks and in dips. Those at the Fermi level are averaged over about 0.1 eV, so beside a steep edge they take in its tail.", "The rest of the states lies in shells that aren't named, such as most elements' outer s, or in no orbital, as between the atoms. Most metals' empty p shells aren't projected on, so their neighbours' counts and shares take in part of that weight.", "The d shell of Sc is wide enough to take in part of the neighbours' states, so its weight in the filled states and at the Fermi level can be too high.", "These states are calculated without spin–orbit coupling, which would split Sn 5p.", "The remaining notes are on the crystal's structure and ground state.", "r²SCAN puts grey tin, the reference for Sn, about 0.1 eV per atom too far below white tin, the metal (against the real difference in Mehl et al., arXiv:2010.07168). So a metal's formation energy can be about 0.1 eV too high for each Sn atom, as our fit to measured intermetallics also finds, with a wide scatter. That changes its energy above the hull only where elemental Sn is a competing phase."], "values": {"filled_shells": {"Sc 3d": {"electrons_per_atom": 1.9, "centre_eV": -2.23, "lower_mark_eV": -5.3, "upper_mark_eV": -0.1}, "Cu 3d": {"electrons_per_atom": 9.8, "centre_eV": -3.15, "lower_mark_eV": -4.5, "upper_mark_eV": -2.0}, "Sn 5s": {"electrons_per_atom": 1.6, "centre_eV": -7.37, "lower_mark_eV": -10.7, "upper_mark_eV": -1.6}, "Sn 5p": {"electrons_per_atom": 3.0, "centre_eV": -3.95, "lower_mark_eV": -7.9, "upper_mark_eV": -0.6}}, "states_at_the_fermi_level_per_eV_per_atom": 0.5, "mean_states_per_eV_per_atom_in_ranges_from_the_fermi_level": {"−1.5 to 0 eV": 0.44, "−0.3 to 0 eV": 0.51, "0 to 0.3 eV": 0.37, "0 to 1.5 eV": 0.35}, "shares_at_the_fermi_level_percent": {"Sc 3d": 24, "Cu 3d": 21, "Sn 5p": 15, "Sn 5s": 3, "the rest": 37}, "states_at_the_fermi_level_per_eV_per_atom_of_its_element": {"Sc 3d": 1.44, "Cu 3d": 0.14, "Sn 5s": 0.089, "Sn 5p": 0.43}}, "structure": {"cell": {"a": 4.96, "c": 24.049}, "sites": [["Sc", "3a", 0, 0, 0], ["Cu", "3b", 0, 0, 0.5], ["Cu", "6c", 0, 0, 0.3337], ["Cu", "18h", 0.1653, 0.8347, 0.2504], ["Sn", "6c", 0, 0, 0.138]], "relaxed_in": "r²SCAN", "starting_structure": "a calculated one from the Alexandria database"}, "ground_state": {"method": "r²SCAN", "program": "our DFT code", "energy_above_hull_meV_per_atom": 91, "magnetic_order": "none"}, "notes_on_the_results": {"notes": ["Within 1.5 eV of the Fermi level the density of states, per eV and atom and averaged over about 0.1 eV, is highest (0.56) at +0.90 eV. It stays above half of that from +0.58 to +1.13 eV. Within 1.5 eV of the Fermi level it is lowest (0.24) at +0.45 eV."]}, "run_times": {"this_property": ["Our DFT code, r²SCAN single point with density of states (12 atoms, 9×9×9 k-mesh, 16×16×16 k-mesh for the density of states): 40 s on 16 vCPUs (AMD EPYC)."]}}